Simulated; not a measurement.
{"formula": "CuP2O6", "space_group": "C2/c", "property": "dielectric response", "method": {"name": "r²SCAN finite displacements for the vibrations and the Born charges, by forces and Berry phases, and HSE06 perturbation theory for the electronic permittivity, at 0 K, in its magnetic order and averaged over that order's domains", "program": "dft", "known_error": "In our tests of this method on magnetic insulators in which HSE06 gave a value, most of them with a U, the electronic permittivity was typically 5% from the measured one (12 crystals, whose mean errors reached 10%), and the static one typically 7% (15, many measured at room temperature, whose mean errors reached 21%)."}, "notes": ["Perturbation theory here doesn't take r²SCAN with spin, so the electronic permittivity is HSE06's, on the same structure.", "The indices and the reflectance, at normal incidence, hold well below the gap and above the vibrations, and the polarisability is by Clausius and Mossotti's relation. A single permittivity is a mean over directions, and the single index and the reflectance follow from the mean electronic permittivity. The principal indices are listed lowest first, and the birefringence is their spread.", "Tensors have x along a and y in the plane of a and b, and a Born tensor is that of the atom at its site's listed position, with a row for each direction of the field. An element's sites are numbered in the structure's order.", "The listed frequencies are harmonic, at Γ and transverse, with each degenerate set given once. Stability away from Γ wasn't calculated.", "The remaining notes are on the crystal's structure and ground state.", "r²SCAN can choose the wrong magnetic order, or give one to a crystal that really has none."], "caution": "The crystal's structure or ground state is in some doubt; see the notes after the results.", "values": {"static_permittivity": 5.64, "electronic_permittivity": 2.7, "ionic_permittivity": 2.94, "refractive_index": 1.64, "principal_refractive_indices": [1.597, 1.661, 1.667], "birefringence": 0.069, "reflectance_below_the_gap": 0.059, "electronic_polarisability_Å3_per_formula_unit": 9.27, "static_permittivity_tensor": [[6.35, 0, 0.56], [0, 5.5, 0], [0.56, 0, 5.06]], "electronic_permittivity_tensor": [[2.57, 0, -0.06], [0, 2.78, 0], [-0.06, 0, 2.74]], "born_charges_e": [{"site": "Cu1", "mean": 2.25, "tensor": [[1.89, 0.16, -0.41], [-0.03, 2.31, 0.07], [-0.28, 0.3, 2.56]]}, {"site": "Cu2", "mean": 2.24, "tensor": [[1.75, 0, -0.35], [0, 2.49, 0], [-0.16, 0, 2.49]]}, {"site": "P1", "mean": 3.79, "tensor": [[3.63, 0.26, 0.16], [-0.4, 4.15, 0.38], [-0.35, -0.54, 3.61]]}, {"site": "P2", "mean": 3.83, "tensor": [[3.69, 0.56, 0.42], [0.25, 3.99, -0.09], [0.03, -0.49, 3.79]]}, {"site": "O1", "mean": -1.59, "tensor": [[-1.75, -0.1, 0.41], [-0.46, -1.35, 0.61], [0.59, 0.32, -1.67]]}, {"site": "O2", "mean": -1.52, "tensor": [[-1.14, -0.49, 0.3], [-0.51, -2.01, 0.55], [0.44, 0.77, -1.41]]}, {"site": "O3", "mean": -1.79, "tensor": [[-1.75, 0.8, -0.56], [0.83, -2.02, 0.81], [-0.46, 0.7, -1.6]]}, {"site": "O4", "mean": -1.8, "tensor": [[-1.47, 0.79, -0.64], [0.76, -2.18, 1.01], [-0.49, 0.88, -1.77]]}, {"site": "O5", "mean": -1.61, "tensor": [[-2.03, -0.67, 0.16], [-0.65, -1.51, 0.39], [0.24, 0.43, -1.29]]}, {"site": "O6", "mean": -1.55, "tensor": [[-1.0, 0.19, 0.13], [0.23, -1.47, -0.86], [0.23, -0.83, -2.19]]}], "infrared_active_frequencies_cm-1": [86, 87, 109, 110, 130, 141, 141, 149, 167, 183, 196, 216, 219, 226, 244, 249, 263, 272, 308, 326, 333, 334, 340, 367, 380, 400, 404, 413, 458, 463, 482, 491, 505, 513, 543, 566, 583, 591, 707, 716, 719, 734, 989, 1001, 1014, 1021, 1093, 1113, 1118, 1122, 1251, 1268, 1269, 1317], "permittivity_that_each_adds": [0.22, 0.0, 0.01, 0.09, 0.12, 0.01, 0.26, 0.0, 0.04, 0.04, 0.01, 0.17, 0.0, 0.04, 0.1, 0.03, 0.06, 0.14, 0.05, 0.01, 0.01, 0.03, 0.0, 0.03, 0.01, 0.06, 0.02, 0.06, 0.08, 0.02, 0.07, 0.19, 0.06, 0.01, 0.16, 0.01, 0.0, 0.0, 0.0, 0.04, 0.01, 0.01, 0.15, 0.02, 0.06, 0.19, 0.05, 0.0, 0.02, 0.01, 0.03, 0.11, 0.02, 0.02], "other_optical_frequencies_cm-1": [58, 63, 84, 105, 117, 138, 154, 155, 163, 176, 200, 204, 214, 246, 247, 268, 281, 319, 351, 357, 368, 379, 398, 401, 402, 435, 437, 443, 453, 518, 531, 538, 541, 600, 621, 655, 677, 772, 798, 912, 912, 1052, 1067, 1071, 1082, 1138, 1161, 1249, 1255, 1273, 1325], "highest_polar_longitudinal_frequency_cm-1": 1368}, "structure": {"cell": {"a": 12.777, "b": 8.054, "c": 9.526, "beta": 118.61}, "sites": [["Cu", "4c", 0.25, 0.25, 0], ["Cu", "4e", 0, 0.5544, 0.25], ["P", "8f", 0.0113, 0.2432, 0.4769], ["P", "8f", 0.1865, 0.0052, 0.1959], ["O", "8f", 0.0364, 0.2674, 0.9078], ["O", "8f", 0.0451, 0.3882, 0.4127], ["O", "8f", 0.0823, 0.1329, 0.1685], ["O", "8f", 0.125, 0.1245, 0.5528], ["O", "8f", 0.2196, 0.4078, 0.8284], ["O", "8f", 0.2263, 0.0705, 0.8542]], "relaxed_in": "r²SCAN", "starting_structure": "a measured one from the Crystallography Open Database"}, "ground_state": {"method": "r²SCAN", "program": "dft", "energy_above_hull_meV_per_atom": 0, "magnetic_order": "antiferromagnetic", "kind_of_order_is_decided_in_this_method": false}, "notes_on_the_results": {"notes": ["Of the 2.94 that the ions add to the mean permittivity, 0.26 comes from the vibration at 141 cm⁻¹ (kinetic energy 43% Cu, 40% O and 16% P). The lowest vibration that adds 0.1 or more is at 86 cm⁻¹ (58% O, 29% Cu and 13% P), and adds 0.22. The polar vibrations' mean frequency, weighted by what each adds and taken over inverse squares, is 198 cm⁻¹.", "The lowest optical vibration's kinetic energy is 89% O and 11% P, and the highest one's 60% O and 40% P.", "The structure's symmetry forbids piezoelectricity.", "For comparison, the crystal was relaxed again and calculated wholly in PBEsol, with a U of 7 eV on Cu. Its volume there is 0.3% larger. That gives a mean electronic permittivity of 3.05 and a static one of 6.49, with the lowest vibration at 55 cm⁻¹. That relaxation, and any run in PBEsol with phonons or Berry phases, count in this record's times, but not in its values.", "The remaining notes are on the crystal's structure and ground state.", "The magnetic order is undecided, since the lowest states are too close to rank with confidence.", "The gap depends on the order: in r²SCAN and on the same k-points, another state, with a net moment of 0.5 μB per formula unit, has a gap that is 0.06 eV narrower.", "Without a U, the gap in r²SCAN of a compound with moments on an open d shell can be several times too narrow."]}, "run_times": {"this_property": ["r²SCAN finite-difference Γ-point phonons with their ground state (36 atoms, 45 k-points, spin-polarised): 4.5 h on 16 vCPUs (AMD EPYC).", "r²SCAN single point with Berry-phase polarisation, 109 runs (36 atoms, 4×4×4 k-mesh, spin-polarised): 3.2 to 6.2 min each on 16 vCPUs, summing to 7.2 h.", "HSE06 single point (36 atoms, 15 k-points, spin-polarised): 2.5 min on 16 vCPUs (AMD EPYC).", "HSE06 DFPT permittivity and Born charges with their ground state (36 atoms, 15 k-points, spin-polarised): 41 min on 32 vCPUs (AMD EPYC).", "PBEsol+U single point, 3 runs (36 atoms, spin-polarised): from 23 s (24 k-points) to 83 s (100 k-points) on 16 vCPUs (AMD EPYC), summing to 2.2 min.", "PBEsol+U search for the lowest filling of the orbitals (36 atoms, 9 k-points, spin-polarised, light settings): 46 s on 4 vCPUs (AMD EPYC).", "PBEsol+U relaxation (36 atoms, 24 k-points, spin-polarised, 8 steps): 52 s on 16 vCPUs (AMD EPYC).", "PBEsol+U single point with band energies, 2 runs (36 atoms, 100 k-points, spin-polarised): 2.8 min (bands at 108 k-points) and 3.0 min (bands at 125 k-points) on 16 vCPUs (AMD EPYC).", "PBEsol+U DFPT Γ-point phonons, permittivity and Born charges with their ground state (36 atoms, 45 k-points, 96-point k-mesh for the field's response in a reduced basis, spin-polarised): 4.5 h on 16 vCPUs (AMD EPYC).", "Together these used 284 vCPU-hours."]}}